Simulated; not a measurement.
{"formula": "Pd2Si", "space_group": "P-62m", "property": "relaxed structure and ground state", "method": {"name": "rev-vdW-DF2", "program": "VASP 6.6.1", "in_general": "The crystal is relaxed with density functional theory in VASP, a plane-wave PAW code, using rev-vdW-DF2, a nonlocal van der Waals functional, with spin. DFT starts from a learned potential's guess (PET-MAD or PET-OMat) where that lies near the starting structure, and from the starting structure too where the guess goes far. A few collinear magnetic orders are tried wherever a moment survives, and the relaxation keeps the starting symmetry unless such an order lowers it. All this is at 0 K, for perfectly ordered crystals, without zero-point energy, spin–orbit coupling or a Hubbard U. VASP gives the energies, forces and stresses, and our own optimiser moves the atoms and the cell, with the stress corrected for the finite cutoff."}, "structure": {"cell": {"a": 6.489, "c": 3.514}, "sites": [["Pd", "3f", 0.394, 0, 0], ["Pd", "3g", 0.7352, 0, 0.5], ["Si", "1a", 0, 0, 0], ["Si", "2d", "1/3", "2/3", 0.5]], "relaxed_in": "rev-vdW-DF2", "starting_structure": "a measured one from the Crystallography Open Database", "before_relaxation": {"space_group": "P-62m", "cell": {"a": 6.496, "c": 3.433}, "sites": [["Pd", "3f", 0.3938, 0, 0], ["Pd", "3g", 0.7364, 0, 0.5], ["Si", "1a", 0, 0, 0], ["Si", "2d", "1/3", "2/3", 0.5]]}}, "values": {"volume_Å3_per_atom": 14.24, "density_g_per_cm3": 9.37, "formation_energy_eV_per_atom": -0.681, "band_gap_eV": 0.0, "magnetic_order": "none"}, "measured": ["Measured at an unlisted temperature: a = 6.496 Å and c = 3.433 Å (Acta Chemica Scandinavica 20, 2381, 1966; COD 9017376). The relaxed volume is 2.1% larger. In the measured cell, the relaxed fractional coordinates put every atom within 0.01 Å of its measured place."], "notes_on_the_results": {"notes": ["Relaxed Pd₂Si: space group P-62m, 9 atoms in the primitive cell, 14.24 Å³ per atom, 9.37 g/cm³", "Neighbours: Pd1 has 5 Si (1 at 2.56 and 4 at 2.66 Å) and 6 Pd (2 at 2.83 and 4 at 2.86 Å). Pd2 has 4 Si (2 at 2.42 and 2 at 2.46 Å) and 8 Pd (2 at 2.83, 4 at 2.86 and 2 at 2.98 Å) [distorted cuboctahedron]. Si1 has 9 Pd (6 at 2.46 and 3 at 2.56 Å) [tricapped trigonal prism]. Si2 has 9 Pd (3 at 2.42 and 6 at 2.66 Å). The shortest Si–Si distance is 3.51 Å.", "Formation energy: −0.681 eV per atom, from fcc Pd (space group Fm-3m, ferromagnetic in rev-vdW-DF2, unlike the real metal) and Si (space group Fd-3m).", "Magnetism: no moments. No lower state came from starting with parallel spins.", "Band gap (rev-vdW-DF2): none, so it is a metal. Its electrons could fill whole bands, but these overlap the next by at least 1.66 eV. The density of states at the Fermi level, averaged over about 0.1 eV, is 0.21 per eV per atom."]}, "run_times": {"this_calculation": ["VASP, rev-vdW-DF2 single point, 4 runs (9 atoms): from 37 s (45 k-points, spin-polarised, light settings) to 97 s (432 k-points) on 16 vCPUs, summing to 3.9 min.", "The learned potential PET-OMat, finite-difference Hessian to precondition DFT's relaxation, 2 runs (9 atoms): 8 to 9 s each on 4 vCPUs (AMD EPYC).", "VASP, rev-vdW-DF2 relaxation, 2 runs (9 atoms): 3.4 min (432 k-points, 3 steps) and 4.0 min (225 k-points, 4 steps) on 16 vCPUs (AMD EPYC).", "VASP, rev-vdW-DF2 single point with band energies (9 atoms, 396 k-points, bands at 98 k-points): 2.0 min on 16 vCPUs (AMD EPYC).", "Together these used 3.6 vCPU-hours."]}}